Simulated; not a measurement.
{"formula": "Sr2PtZrO6", "space_group": "Fm-3m", "property": "electronic permittivity and Born charges", "method": {"name": "HSE06 perturbation theory, with the ions held, on the structure from r²SCAN", "program": "dft", "known_error": "In our tests of HSE06 on 19 crystals without moments, the electronic permittivity was typically 2% from the measured one, and at worst 35% too low."}, "notes": ["The indices and the reflectance, at normal incidence, hold well below the gap and above the vibrations, and the polarisability is by Clausius and Mossotti's relation.", "Tensors have x along a and y in the plane of a and b, and a Born tensor is that of the atom at its site's listed position, with a row for each direction of the field.", "The values leave out spin–orbit coupling.", "The remaining notes are on the crystal's structure and ground state.", "In our tests on compounds of Rh, Ir, Pd, Pt or Au with oxygen or a halogen, the gap in r²SCAN was typically 30 to 50% narrower than HSE06's, which may itself be too wide.", "With spin–orbit coupling a gap in r²SCAN is usually too narrow, so it needn't be nearer the real one than the gap without."], "caution": "Some of these results are doubtful; see the notes after them.", "values": {"electronic_permittivity": 4.72, "refractive_index": 2.17, "principal_refractive_indices": [2.172, 2.172, 2.172], "birefringence": 0.0, "reflectance_below_the_gap": 0.136, "electronic_polarisability_Å3_per_formula_unit": 17.4, "electronic_permittivity_tensor": [[4.72, 0, 0], [0, 4.72, 0], [0, 0, 4.72]], "born_charges_e": [{"site": "Sr", "mean": 2.59}, {"site": "Pt", "mean": 3.34}, {"site": "Zr", "mean": 6.64}, {"site": "O", "mean": -2.53, "tensor": [[-4.62, 0, 0], [0, -1.48, 0], [0, 0, -1.48]]}]}, "structure": {"cell": {"a": 8.078}, "sites": [["Sr", "8c", 0.25, 0.25, 0.25], ["Pt", "4a", 0, 0, 0], ["Zr", "4b", 0.5, 0.5, 0.5], ["O", "24e", 0.246, 0, 0]], "relaxed_in": "r²SCAN", "starting_structure": "a calculated one from the Alexandria database"}, "ground_state": {"method": "r²SCAN", "program": "dft", "energy_above_hull_meV_per_atom": 0, "magnetic_order": "none"}, "notes_on_the_results": {"notes": ["The structure's stability wasn't tested in HSE06. In r²SCAN a vibration at Γ is imaginary, at 139i cm⁻¹."]}, "run_times": {"this_property": ["HSE06 single point (10 atoms, 3×3×3 k-mesh): 7 s on 16 vCPUs (AMD EPYC).", "HSE06 DFPT permittivity and Born charges with their ground state (10 atoms, 3×3×3 k-mesh, further k-points of its own for the field's response): 31 s on 16 vCPUs (AMD EPYC).", "Together these used 10 vCPU-minutes."]}}